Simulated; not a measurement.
{"property": "core-level binding energies and their shifts (XPS)", "surface": "bare GaAs(110)", "species": "ZnEt2 (diethylzinc), after a reaction on the surface. It is split into C2H5Zn (bonded to the surface's As) and C2H5 (bonded to the surface's Ga). Within the adsorbate 1 Zn–C bond opened.", "structure_from": "r²SCAN+rVV10 in our DFT code relaxed it, after a search with a learned potential. That search was for the whole adsorbate and met this product on the way, so other products may lie lower, and the barrier to it wasn't calculated. In that functional it lies at -1.61 eV from the clean slab and the free adsorbate.", "series": ["Core levels of the products of the adsorption of ZnEt2 on the bare (110) faces of zinc-blende semiconductors, changing the compound"], "slab": "The slab was cut from the bulk crystal, with 5 atomic layers and a bare, relaxed back. The lowest 2 are held. Here its cell has 30 Ga, 30 As, Zn, 4 C and 10 H in all, on 1.35 nm², which makes 0.74 of the added species per nm².", "definition": "A binding energy is the energy that takes one electron out of that atom's core shell, with the other electrons relaxed and the nuclei held, as in the main line of an X-ray photoelectron spectrum (XPS). It counts from the clean face's vacuum level, with the substrate's own lines held where they are on the clean face, as spectra are aligned in practice. A measured spectrum counts from the sample's Fermi level, and so lies several eV lower, so it's the distances between the lines here, the substrate's included, that compare with one. A shift is this line less the other, so that a positive one is a higher binding energy. Its initial-state part is the change in the depth of the shell's Kohn–Sham level without a hole, and its final-state part is the rest, which is negative where the hole is better screened. Satellites, multiplets and vibrations are left out.", "method": "Plane-wave PAW DFT in VASP 6.6.1, in r²SCAN, HSE06 and PBEsol, all on that one structure, with a cutoff of 450 eV, real-space projectors, Gaussian smearing of 0.05 eV, a shifted 2×2 mesh, and the Coulomb kernel cut off across the vacuum. The PAW files are Ga_d, As_GW, Zn, C and H. Each energy is the difference of two self-consistent total energies, with and without the hole (ΔSCF). The hole is spherical and has no spin, and the rest of the core is frozen. The runs have no spin. The electron leaves the slab. Our own classical correction turns the thin slab, with a hole in every cell, into a thick solid with one hole. It treats the hole as a charge in a layered dielectric (after Komsa and Pasquarello, Phys. Rev. Lett. 110, 095505, 2013), whose permittivity is the slab's own answer to a field in r²SCAN. With a hole the bands' fillings are held, with few or no empty bands, so VASP's warnings of too few bands and of their order are expected. The energy is minimised until a step gains under 3 meV, or for at most 16 steps (twice, if those still gain over 30), in PBEsol from the ground state's orbitals, and then in each other functional from the last one's. That aims at the state which grows out of the ground state, though where the hole pulls an empty level down, electrons can drift into it. HSE06 took one point of that mesh, plus r²SCAN's change from there to the whole mesh. Charges are Bader's, from critic2, and count the hole's own. They're only a rough guide to a shift, since a hole makes its atom's basin swell, and the border between two atoms of one element moves easily. So a species' gain of Bader electrons overstates what the hole draws from the slab, most of all where its atom is bonded to the surface. A bond here is a distance within about 0.4 Å of the sum of two covalent radii.", "scale": "The calculation gives only differences, so each functional is made to match one measured line of each element, which no shift depends on: Zn 2p3/2 at 1021.8 eV from the Fermi level in zinc (as given by the X-Ray Data Booklet), with HSE06 made to match r²SCAN on ZnMe2 gas instead; C 1s at 290.84 eV in CH4 gas (as given by Wang and Chong, 2025); Ga 2p3/2 at 1116.4 eV from the Fermi level in gallium (as given by the X-Ray Data Booklet), with HSE06 made to match r²SCAN on GaMe3 gas instead; As 3d5/2 at 41.7 eV from the Fermi level in arsenic (as given by the X-Ray Data Booklet), with HSE06 made to match r²SCAN on AsH3 gas instead. ", "known_errors": "Our lab check was on bare and ended faces of Si, Ge, diamond and SiC, small organic molecules on Si and Ge, and bare III–V faces. r²SCAN missed 31 measured shifts between two lines of one element in one sample by 0.12 eV on average, or 25% of their mean size (HSE06 by 0.12 eV and PBEsol by 0.14 eV), and by 0.6 at most, and had the right sign in 24 of the 25 of 0.2 eV or more. It missed 6 distances between lines of unlike elements by 0.17 eV on average, or 0.06% (HSE06 by 0.16 eV and PBEsol by 0.24 eV), and by 0.3 at most. In a change of those from one species or surface to another it missed by 0.23 eV, or 25% of the changes' mean size. That met our own marks. It had no case like this one, with such a species on this sort of substrate, so these values' errors may be larger. The scale of Zn, Ga and As is set in a metallic crystal, and carries over to other materials less well. On such scales r²SCAN's binding energies of gases were off from measurements by -0.1 to +0.1 eV for Sn, -1.2 to -0.3 eV for Ti, -1.1 to -0.3 eV for Cr, +0.3 to +0.4 eV for Fe and +0.2 to +0.9 eV for Co (at most 0.3%), and no other element was tested. A distance between such a line and another element's has that error too, and shifts between like compounds should be surer. On the molecules by which we chose the PAW files, r²SCAN's shifts differed on average from those of all-electron PySCF, whose whole core relaxes, by 0.14 eV for Zn (6%; 3 molecules; 0.29 eV in the final-state part alone), 0.05 eV for C (1%; 10 molecules; 0.03 eV in the final-state part alone), 0.04 eV for Ga (2%; 4 molecules; 0.29 eV in the final-state part alone) and 0.07 eV for As (3%; 3 molecules; 0.03 eV in the final-state part alone). In tests on a few insulators and semiconductors, a line moved by 0.03 eV on average and 0.16 at most with the holes twice as far apart, at the same coverage (21 holes, in PBEsol); by 0.03 eV on average and 0.10 at most with a thicker slab (9 holes, in PBEsol); by 0.01 eV on average and 0.08 at most with a finer k-mesh (15 holes, in PBEsol); by 0.03 eV on average and 0.13 at most with a cutoff of 600 eV and exact projectors (9 holes, in r²SCAN). Between our thin slabs of one compound, the distance of the substrate's own lines from each other varies by up to about 0.4 eV (0.7 in SrTiO₃). No shift of a surface species from a free molecule was checked against measurements, and such a one also has the error of the face's vacuum level. The lines are for this coverage, and include the field of the species in the other cells. In three PBEsol tests outside metals, a quarter of the coverage moved a line by 0.14 to 0.37 eV, or 14 to 27% of the species' change to the vacuum level. A line also depends on its structure: bonds 0.02 Å shorter moved one molecule's Hf 4f by 0.22 eV.", "substrate": {"about": "Its own lines are of a hole on one atom near the clean slab's middle, which is only 4 Å under its outermost atoms, moved by their initial-state shifts to the mean of that element's atoms there.", "binding_energy_eV": {"Ga 2p3/2": {"r²SCAN": 1121.82, "HSE06": 1121.84, "PBEsol": 1121.66}, "As 3d5/2": {"r²SCAN": 45.7, "HSE06": 45.74, "PBEsol": 45.76}}, "electronic_permittivity_in_the_slab's_middle_in_r²SCAN": 12.0, "change_of_the_vacuum_level_from_the_clean_face's_in_r²SCAN_eV": -0.32}, "lines": [{"line": "Zn 2p3/2", "atom": "Zn1", "which_is": "Zn in C2H5Zn, bonded to C, and to As of the surface", "atoms_like_it_with_itself": 1, "bond_lengths_ang": {"C": [1.95], "surface As": [2.36]}, "height_over_the_clean_face's_outermost_heavy_atom_ang": 1.1, "binding_energy_eV": {"r²SCAN": 1027.39, "HSE06": 1027.4, "PBEsol": 1027.2}, "shifts": [{"from": "free ZnEt2's Zn bonded to 2 C", "eV": {"r²SCAN": -1.03, "HSE06": -1.01, "PBEsol": -1.16}, "initial-state_part_in_r²SCAN_eV": 1.1, "final-state_part_in_r²SCAN_eV": -2.13}], "in_r²SCAN": {"bader_charge_without_and_with_the_hole_e": [0.64, 1.02], "species'_gain_of_bader_electrons_with_the_hole": 0.45, "correction_for_the_hole's_images_already_included_eV": 2.29}}, {"line": "C 1s", "atom": "C2", "which_is": "C in C2H5, bonded to 2 H and C, and to Ga of the surface", "atoms_like_it_with_itself": 1, "bond_lengths_ang": {"H": [1.09, 1.09], "C": [1.52], "surface Ga": [1.98]}, "height_over_the_clean_face's_outermost_heavy_atom_ang": 1.6, "binding_energy_eV": {"r²SCAN": 288.11, "HSE06": 288.11, "PBEsol": 288.23}, "shifts": [{"from": "free ZnEt2's C bonded to 2 H, C and Zn", "eV": {"r²SCAN": -1.34, "HSE06": -1.36, "PBEsol": -1.39}, "initial-state_part_in_r²SCAN_eV": 0.59, "final-state_part_in_r²SCAN_eV": -1.93}], "in_r²SCAN": {"bader_charge_without_and_with_the_hole_e": [-0.36, -1.17], "species'_gain_of_bader_electrons_with_the_hole": 0.41, "correction_for_the_hole's_images_already_included_eV": 2.41}}, {"line": "C 1s", "atom": "C3", "which_is": "C in C2H5Zn, bonded to 2 H, C and Zn", "atoms_like_it_with_itself": 1, "bond_lengths_ang": {"H": [1.1, 1.1], "C": [1.53], "Zn": [1.95]}, "height_over_the_clean_face's_outermost_heavy_atom_ang": 2.3, "binding_energy_eV": {"r²SCAN": 288.62, "HSE06": 288.61, "PBEsol": 288.71}, "shifts": [{"from": "free ZnEt2's C bonded to 2 H, C and Zn", "eV": {"r²SCAN": -0.83, "HSE06": -0.86, "PBEsol": -0.91}, "initial-state_part_in_r²SCAN_eV": 1.07, "final-state_part_in_r²SCAN_eV": -1.9}], "in_r²SCAN": {"bader_charge_without_and_with_the_hole_e": [-0.25, -1.15], "species'_gain_of_bader_electrons_with_the_hole": 0.34, "correction_for_the_hole's_images_already_included_eV": 2.5}}, {"line": "C 1s", "atom": "C4", "which_is": "C in C2H5Zn, bonded to 3 H and C", "atoms_like_it_with_itself": 1, "bond_lengths_ang": {"H": [1.09, 1.09, 1.09], "C": [1.53]}, "height_over_the_clean_face's_outermost_heavy_atom_ang": 2.6, "binding_energy_eV": {"r²SCAN": 289.34, "HSE06": 289.31, "PBEsol": 289.31}, "shifts": [{"from": "free ZnEt2's C bonded to 3 H and C", "eV": {"r²SCAN": -1.03, "HSE06": -1.07, "PBEsol": -1.1}, "initial-state_part_in_r²SCAN_eV": 0.59, "final-state_part_in_r²SCAN_eV": -1.62}], "in_r²SCAN": {"bader_charge_without_and_with_the_hole_e": [0.1, -1.07], "species'_gain_of_bader_electrons_with_the_hole": 0.19, "correction_for_the_hole's_images_already_included_eV": 2.59}}, {"line": "C 1s", "atom": "C5", "which_is": "C in C2H5, bonded to 3 H and C", "atoms_like_it_with_itself": 1, "bond_lengths_ang": {"H": [1.09, 1.09, 1.09], "C": [1.52]}, "height_over_the_clean_face's_outermost_heavy_atom_ang": 2.8, "binding_energy_eV": {"r²SCAN": 289.31, "HSE06": 289.28, "PBEsol": 289.31}, "shifts": [{"from": "free ZnEt2's C bonded to 3 H and C", "eV": {"r²SCAN": -1.06, "HSE06": -1.09, "PBEsol": -1.1}, "initial-state_part_in_r²SCAN_eV": 0.45, "final-state_part_in_r²SCAN_eV": -1.51}], "in_r²SCAN": {"bader_charge_without_and_with_the_hole_e": [0.05, -1.1], "species'_gain_of_bader_electrons_with_the_hole": 0.23, "correction_for_the_hole's_images_already_included_eV": 2.68}}, {"line": "Ga 2p3/2", "atom": "Ga6", "which_is": "surface Ga bonded to 3 As, and to C of the species", "atoms_like_it_with_itself": 1, "bond_lengths_ang": {"As": [2.46, 2.49, 2.6], "species C": [1.98]}, "height_over_the_clean_face's_outermost_heavy_atom_ang": -0.1, "binding_energy_eV": {"r²SCAN": 1121.46, "HSE06": 1121.47, "PBEsol": 1121.34}, "shifts": [{"from": "the substrate's own line", "eV": {"r²SCAN": -0.36, "HSE06": -0.36, "PBEsol": -0.32}, "initial-state_part_in_r²SCAN_eV": -0.63, "final-state_part_in_r²SCAN_eV": 0.27}], "in_r²SCAN": {"bader_charge_without_and_with_the_hole_e": [0.88, 0.88], "correction_for_the_hole's_images_already_included_eV": 2.2}}, {"line": "As 3d5/2", "atom": "As7", "which_is": "surface As bonded to 3 Ga, and to Zn of the species", "atoms_like_it_with_itself": 1, "bond_lengths_ang": {"Ga": [2.41, 2.46, 2.6], "species Zn": [2.36]}, "height_over_the_clean_face's_outermost_heavy_atom_ang": -0.2, "binding_energy_eV": {"r²SCAN": 45.78, "HSE06": 45.82, "PBEsol": 45.85}, "shifts": [{"from": "the substrate's own line", "eV": {"r²SCAN": 0.08, "HSE06": 0.08, "PBEsol": 0.09}, "initial-state_part_in_r²SCAN_eV": -0.11, "final-state_part_in_r²SCAN_eV": 0.19}], "in_r²SCAN": {"bader_charge_without_and_with_the_hole_e": [-0.75, -0.78], "correction_for_the_hole's_images_already_included_eV": 2.18}}], "agreement_of_the_functionals": {"shifts_whose_sign_they_agree_on": 6, "shifts_whose_sign_they_disagree_on": 0, "other_shifts_within_0.1_eV_of_zero_in_one_or_more": 1, "their_mean_span": "0.06 eV, or 7% of the shifts' mean size"}, "clean_face's_top_atoms'_binding_energies_in_r²SCAN_eV": ["As bonded to 3 Ga, 0.0 Å deep: 45.49", "Ga bonded to 3 As, 0.7 Å deep: 1122.11"], "structure": {"about": "In Å, with z along the outward normal. The atoms with lines are numbered, and the rest of the species and the slab's nearest atoms follow.", "cell_ang": [[11.98, 0.0, 0.0], [0.0, 11.295, 0.0], [0.0, 0.0, 23.0]], "atoms": ["Zn1 0.00 0.00 0.00", "C2 3.11 -4.03 0.55", "C3 -0.77 1.31 1.21", "C4 -2.26 1.18 1.50", "C5 2.98 -3.12 1.76", "Ga6 3.34 -3.02 -1.14", "As7 1.17 -1.60 -1.28", "H -2.59 1.94 2.22", "H -2.87 1.31 0.60", "H -2.51 0.20 1.91", "H -0.18 1.19 2.13", "H -0.53 2.33 0.87", "H 2.09 -2.48 1.68", "H 2.88 -3.70 2.69", "H 3.84 -2.47 1.87", "H 3.98 -4.69 0.64", "H 2.24 -4.68 0.43", "Ga -0.90 -2.72 -1.81", "Ga 1.19 -0.23 -3.32", "As 5.18 -1.39 -1.03", "As 3.19 -4.38 -3.21", "Ga -0.81 3.01 -1.73", "As 1.20 4.18 -1.07", "As -6.79 4.18 -1.07", "As -2.79 -1.47 -1.08", "As -2.81 4.19 -1.06", "Ga -4.80 3.00 -1.74"]}, "run_times": ["the ground state of a slab in VASP, in PBEsol and then r²SCAN, with its answer to a field (75 atoms): 1,022 s on 16 vCPUs (AMD EPYC).", "the ground state of a slab in VASP, in PBEsol and then r²SCAN and then HSE06 (75 atoms): 1,174 s on 16 vCPUs (AMD EPYC).", "a core hole of a slab in VASP, in PBEsol and then r²SCAN, 7 runs (75 atoms): 305 to 586 s each on 16 vCPUs (AMD EPYC, Intel Xeon).", "a core hole of a slab in VASP, in PBEsol and then r²SCAN and then HSE06, 7 runs (75 atoms): 687 to 1,468 s each on 16 vCPUs (AMD EPYC, Intel Xeon)."]}